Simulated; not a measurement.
{"formula": "Ba3La2Cr2Ti3O15", "space_group": "Cmmm", "property": "band gap", "method": {"name": "HSE06, without phonons or spin–orbit coupling", "program": "dft", "known_error": "In our tests on 44 magnetic insulators of 3d metals, HSE06 missed the measured gap, mostly an edge of absorption, by 0.7 eV on average, and was usually too wide."}, "notes": ["Whether the gap is direct is judged in the zone of the magnetic cell, which is twice as large as the crystal's primitive cell and folds its bands.", "Excitations within a partly filled d shell can absorb light far below this gap.", "The remaining notes are on the crystal's structure and ground state.", "r²SCAN+U can choose the wrong magnetic order, or give one to a crystal that really has none."], "values": {"band_gap_eV": 2.88, "gap_type": "direct", "least_direct_gap_eV": 2.88, "sizes_of_the_largest_moments_within_atomic_spheres_μB": {"Cr": 2.38}}, "structure": {"cell": {"a": 5.611, "b": 27.81, "c": 3.951}, "sites": [["Ba", "2a", 0, 0, 0], ["Ba", "4i", 0, 0.3977, 0], ["La", "4i", 0, 0.2029, 0], ["Cr", "4j", 0, 0.2988, 0.5], ["Ti", "2c", 0.5, 0, 0.5], ["Ti", "4j", 0, 0.1025, 0.5], ["O", "2b", 0.5, 0, 0], ["O", "4f", 0.25, 0.25, 0.5], ["O", "4i", 0, 0.1042, 0], ["O", "4i", 0, 0.295, 0], ["O", "8q", 0.2366, 0.1533, 0.5], ["O", "8q", 0.2494, 0.4489, 0.5]], "relaxed_in": "r²SCAN+U (U = 1 eV on Cr and 1.4 eV on Ti)", "starting_structure": "a calculated one from the Materials Project"}, "ground_state": {"method": "r²SCAN+U", "program": "dft", "energy_above_hull_meV_per_atom": 13, "band_gap_eV": 1.8, "magnetic_order": "antiferromagnetic"}, "run_times": {"this_property": ["HSE06 single point with band energies (50 atoms, 15 k-points, bands at 5 k-points, spin-polarised): 93 s on 32 vCPUs (AMD EPYC)."]}}